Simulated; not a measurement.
{"formula": "V5Co", "space_group": "Cmmm", "property": "magnetocrystalline anisotropy and orbital moments", "method": {"name": "r²SCAN with spin–orbit coupling, in the projected form, by second variation, summed by tetrahedra", "program": "dft", "known_error": "On 20 ferromagnetic metals in our tests, given their measured structures and orders, it had the measured easy direction for 16 and the anisotropy constant within a factor of two for 10, but another order can reverse its sign. r²SCAN has no unique form for spins that can tilt. On 60 random magnets with small cells, in the DFT code but with smearing, older PAW data and coarser k-meshes, the spin–orbit part in its multicollinear form, which we trust less, differed from the projected form's by a median of 21%, and had the other sign for 6. In the projected form, second variation came within 10% of self-consistent runs for 56 of the 58 of those that had both."}, "notes": ["The anisotropy is for 0 K, and includes the dipolar energy. We haven't tested the orbital moments against measurements.", "An element's sites are numbered as they come in the structure.", "The remaining notes are on the crystal's structure and ground state.", "r²SCAN can give a metal moments that are too large, or that the real one lacks, and can choose the wrong order."], "structure": {"cell": {"a": 2.953, "b": 12.288, "c": 4.201}, "sites": [["V", "2a", 0, 0, 0], ["V", "4i", 0, 0.3331, 0], ["V", "4j", 0, 0.1631, 0.5], ["Co", "2c", 0.5, 0, 0.5]], "relaxed_in": "r²SCAN", "starting_structure": "a calculated one from the Alexandria database"}, "values": {"anisotropy_constant_MJ_per_m3": 0.05, "anisotropy_energy_meV_per_magnetic_atom": 0.024, "easy_axis": "c", "hard_axis": "a", "direction_is_clear_of_the_k_point_error": true, "orbital_moments_μB": {"spins along c": {"V1": -0.006, "V2": -0.003, "V3": -0.012, "Co": 0.041}, "spins along b": {"V1": 0.006, "V2": -0.006, "V3": -0.007, "Co": 0.042}}}, "ground_state": {"method": "r²SCAN", "program": "dft", "energy_above_hull_meV_per_atom": null, "magnetic_order": "ferrimagnetic"}, "notes_on_the_results": {"notes": ["Spin–orbit coupling is added to the collinear state by second variation. In r²SCAN the spin moments within atomic spheres are V1 0.33, V2 −0.19, V3 −0.32, Co 1.23 μB. The magnetic atoms are taken to be those of Co.", "The easiest direction is c. Spins along b cost 0.0240 meV per magnetic atom more, and along a, the hardest, 0.0482. The barrier between the first two is K = 0.050 MJ/m³, to within about 0.004 from the k-points and how they are summed.", "In meV per magnetic atom, the energy along b less that along c is made of −0.0123 from spin–orbit coupling in second variation with smearing, +0.0038 from removing the smearing and +0.0326 from the dipolar fields between the atoms (without a sample's shape). Half the change in each element's spin–orbit energy is V +0.0098, Co −0.0217. That splits what two elements cause together equally between them, and would add up to the first part if second order were exact.", "Orbital moments are means over a site's atoms, projected on orthogonalised (Löwdin) atomic orbitals, in second variation, and positive where parallel to the atom's spin.", "The dipolar part is summed over the spin density of the run without spin–orbit coupling. It leaves out each atom's field on itself, taking an atom to be all the points that lie nearest to it. With touching spheres as the atoms, it would be +0.0329 meV per magnetic atom, in place of +0.0326.", "In its projected form, r²SCAN sees the spin density only along the direction that is being tested, so a tilt of the spins away from that direction has no exchange field.", "The finest k-mesh has 5,400 points. The directions' energies are summed on it by tetrahedra, which have no smearing but converge more slowly with the k-mesh. The density, the spin and orbital moments and the elements' shares have a Gaussian smearing of 0.1 eV. The PAW data and the cutoff, of 561 eV, are the defaults of the DFT code.", "The remaining notes are on the crystal's structure and ground state.", "The energy above the hull isn't given."]}, "run_times": {"this_property": ["r²SCAN single point (6 atoms, 675 k-points, spin-polarised): 51 s on 4 vCPUs (Intel Xeon).", "NumPy and SciPy, dipolar sum over the spin density: 5 s on 4 vCPUs (Intel Xeon).", "r²SCAN single point with force-theorem magnetic anisotropy, continued from the converged state (6 atoms, 675 k-points, 5,400-point k-mesh for the non-self-consistent bands, spin-polarised): 9.3 min on 4 vCPUs (Intel Xeon).", "Together these used 41 vCPU-minutes."]}}